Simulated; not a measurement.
{"formula": "PdAg4Au5", "space_group": "P4/mmm", "property": "relaxed structure and formation energy", "method": {"name": "r²SCAN", "program": "dft", "known_error": "On alloys and other crystals with few anions or none in our tests, it missed measured formation enthalpies by 0.05 eV per atom and volumes by 1.5% on average. Its competing phases and elements may have used any of our builds. Put on one zero, their energies agreed within 0.13 meV per atom in nine of ten, but about one magnetic run in fifty ended in another state."}, "notes": ["A learned potential took the relaxation's first steps, and DFT finished it. No distortion of lower symmetry was looked for, except any that an order of spins or orbitals brings, so the crystal may be unstable against one.", "The values with spin–orbit coupling rest on a further run, with no atom moved. All the others leave it out.", "The hull is built from a list of measured and predicted phases of these elements, in the same method. Most of those were relaxed by a learned potential and then loosely by DFT, which in a few left the potential's cell as it was.", "In our tests the cohesive energies of 22 transition metals missed by 0.4 eV per atom on average, and a compound carries its elements' errors in proportion.", "The states at the Fermi level are averaged over about 0.1 eV.", "A label such as Ag1 counts that element's sites, in the structure's order.", "The formation energy is relative to fcc Pd (ferromagnetic in r²SCAN, unlike the real metal; the moments lower that metal by about 10 meV per Pd atom), fcc Ag and fcc Au.", "Our list of phases has no other structure of this formula, so none was compared."], "values": {"formation_energy_eV_per_atom": -0.09, "energy_above_hull_meV_per_atom": 6, "cohesive_energy_eV_per_atom": 3.36, "band_gap_eV": 0.0, "states_at_fermi_level_per_eV_per_atom": 0.3, "unenhanced_sommerfeld_coefficient_mJ_per_K2_per_mol_of_atoms": 0.7, "density_g_per_cm3": 14.77, "volume_Å3_per_atom": 17.12, "magnetic_order": "none", "formation_energy_with_spin_orbit_eV_per_atom": -0.091, "band_gap_with_spin_orbit_eV": 0.0, "states_at_fermi_level_with_spin_orbit_per_eV_per_atom": 0.31, "dimensions_of_bonding": 3, "is_polar": false, "nearest_neighbours_Å": {"Pd–Au": 2.82, "Ag–Au": 2.89, "Ag–Ag": 2.9, "Au–Au": 2.9}, "neighbours": {"Pd": "8 Au at 2.82 Å and 4 Pd at 2.90 Å [cuboctahedron]", "Ag1": "8 Au (4 at 2.89 and 4 at 2.91 Å) and 4 Ag at 2.90 Å [cuboctahedron]", "Ag2": "4 Ag at 2.90 Å and 8 Au at 2.91 Å [cuboctahedron]", "Au1": "4 Au at 2.90 Å and 8 Ag at 2.91 Å [cuboctahedron]", "Au2": "4 Pd at 2.82 Å, 4 Ag at 2.89 Å and 4 Au at 2.90 Å [cuboctahedron]", "Au3": "4 Au at 2.90 Å and 8 Ag at 2.91 Å [cuboctahedron]"}, "shortest_distances_of_other_pairs_Å": {"Pd–Ag": 3.97}, "lowest_mixture_of_other_formulas": [{"formula": "AgAu", "space_group": "P4/mmm", "share_of_atoms": 0.6, "formation_energy_eV_per_atom": -0.079, "structure_is_by_analogy": true}, {"formula": "PdAgAu2", "space_group": "P4/mmm", "share_of_atoms": 0.4, "formation_energy_eV_per_atom": -0.122, "structure_is_from": "Alexandria"}], "energy_above_that_mixture_meV_per_atom": 6}, "structure": {"cell": {"a": 2.902, "c": 20.331}, "sites": [["Pd", "1a", 0, 0, 0], ["Ag", "2g", 0, 0, 0.1953], ["Ag", "2g", 0, 0, 0.3985], ["Au", "1d", 0.5, 0.5, 0.5], ["Au", "2h", 0.5, 0.5, 0.0949], ["Au", "2h", 0.5, 0.5, 0.2969]], "relaxed_in": "r²SCAN", "before_relaxation": {"source": "a calculated one from the Alexandria database", "space_group": "P4/mmm", "cell": {"a": 2.932, "c": 20.558}, "sites": [["Pd", "1a", 0, 0, 0], ["Ag", "2g", 0, 0, 0.1955], ["Ag", "2g", 0, 0, 0.3985], ["Au", "1d", 0.5, 0.5, 0.5], ["Au", "2h", 0.5, 0.5, 0.0952], ["Au", "2h", 0.5, 0.5, 0.2971]]}}, "notes_on_the_results": {"notes": ["The relaxed crystal is itself among the listed phases, one from Alexandria.", "No lower state came from starting with parallel or opposed spins."]}, "run_times": {"relaxation_and_ground_state": ["The learned potential PET-MAD, first guess at the structure, which DFT may not use (10 atoms): 14 s on 4 vCPUs (AMD EPYC).", "r²SCAN single point, 9 runs: from 12 s (10 atoms, 196 k-points, light settings) to 40 s (20 atoms, 98 k-points, spin-polarised, light settings) on 4 vCPUs (AMD EPYC), summing to 3.0 min.", "r²SCAN single point, 3 runs (20 atoms, spin-polarised, light settings): from 14 s (121 k-points) to 18 s (98 k-points) on 16 vCPUs (AMD EPYC), summing to 47 s.", "r²SCAN relaxation, 2 runs (10 atoms): 12 s (242 k-points, 6 steps) and 13 s (576 k-points, 4 steps) on 16 vCPUs (AMD EPYC).", "r²SCAN single point with band energies (10 atoms, 256 k-points, bands at 155 k-points): 12 s on 16 vCPUs (AMD EPYC).", "r²SCAN single point with density of states (10 atoms, 98 k-points, 784-point k-mesh for the density of states): 22 s on 4 vCPUs (AMD EPYC).", "r²SCAN+SOC single point with density of states (10 atoms, 98 k-points, 784-point k-mesh for the density of states): 24 s on 16 vCPUs (AMD EPYC).", "Together these used 43 vCPU-minutes."]}}